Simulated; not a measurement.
{"formula": "VCr3Al2", "space_group": "P4mm", "property": "orbital make-up of the electronic states", "method": {"name": "r²SCAN, with Löwdin's projections of the states", "program": "our DFT code", "known_error": "In our tests on 61 crystals, our DFT code and VASP agreed within 0.05 eV on a centre and 1 point on a share nine times in ten, but another choice of orbitals often changes a share by 10 to 60% of itself, and typically moves a centre by 0.1 eV, or by 0.3 for an early metal's d and 0.7 for a metal's p."}, "notes": ["Our DFT code projects the states on free atoms' orbitals, made orthogonal by Löwdin's method, and our own script averages over energy, so counts and shares are approximate.", "A shell's centre is the mean energy of the middle 80% of its filled states, over all its element's atoms, and its marks are the means around their 10% and 90% points. Its count includes its share of the bonds, so a formally empty shell has one too.", "Energies are from the Fermi level, and states are counted down to −17 eV. A shell may have gaps between its marks, so its centre is a mean and needn't be a level. Weight in a distant band can pull a mark far out, and the centre too.", "Densities of states are of both spins, and are converged to about 5%, except beside narrow peaks and in dips. Those at the Fermi level are averaged over about 0.1 eV, so beside a steep edge they take in its tail.", "The rest of the states lies in shells that aren't named, such as most elements' outer s, or in no orbital, as between the atoms. Most metals' empty p shells aren't projected on, so their neighbours' counts and shares take in part of that weight.", "The remaining notes are on the crystal's structure and ground state.", "r²SCAN puts the magnetic metals Cr, Fe and Co too low in energy beside many of their compounds, so one that has been made can seem unstable, most of all where that element is among its competing phases.", "r²SCAN can give a metal moments that are too large, or that the real one lacks, and can choose the wrong order."], "values": {"filled_shells": {"V 3d": {"electrons_per_atom": 4.0, "centre_eV": -1.53, "lower_mark_eV": -3.5, "upper_mark_eV": -0.3}, "Cr 3d": {"electrons_per_atom": 5.1, "centre_eV": -2.1, "lower_mark_eV": -3.9, "upper_mark_eV": -0.8}, "Al 3p": {"electrons_per_atom": 2.4, "centre_eV": -3.2, "lower_mark_eV": -6.5, "upper_mark_eV": -1.0}}, "states_at_the_fermi_level_per_eV_per_atom": 0.46, "mean_states_per_eV_per_atom_in_ranges_from_the_fermi_level": {"−1.5 to 0 eV": 0.9, "−0.3 to 0 eV": 0.51, "0 to 0.3 eV": 0.4, "0 to 1.5 eV": 0.65}, "shares_at_the_fermi_level_percent": {"Cr 3d": 48, "V 3d": 36, "Al 3p": 9, "the rest": 7}, "states_at_the_fermi_level_per_eV_per_atom_of_its_element": {"V 3d": 0.99, "Cr 3d": 0.45, "Al 3p": 0.12}}, "structure": {"cell": {"a": 3.047, "c": 8.826}, "sites": [["V", "1a", 0, 0, 0], ["Cr", "1a", 0, 0, 0.3601], ["Cr", "1b", 0.5, 0.5, 0.5052], ["Cr", "1b", 0.5, 0.5, 0.8598], ["Al", "1a", 0, 0, 0.6863], ["Al", "1b", 0.5, 0.5, 0.1796]], "relaxed_in": "r²SCAN", "starting_structure": "a guess, made by putting other elements into another crystal's structure, and relaxing or resizing it with learned potentials"}, "ground_state": {"method": "r²SCAN", "program": "our DFT code", "energy_above_hull_meV_per_atom": 36, "magnetic_order": "ferrimagnetic"}, "notes_on_the_results": {"notes": ["Within 1.5 eV of the Fermi level the density of states, per eV and atom and averaged over about 0.1 eV, is highest (1.56) at +1.30 eV. Within 1.5 eV of the Fermi level it is lowest (0.19) at +0.40 eV."]}, "run_times": {"this_property": ["Our DFT code, r²SCAN single point with density of states (6 atoms, 576 k-points, 3,872-point k-mesh for the density of states, spin-polarised): 41 s on 16 vCPUs (AMD EPYC)."]}}